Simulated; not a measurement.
{"formula": "ScIrPdAl", "space_group": "F-43m", "property": "orbital make-up of the electronic states", "method": {"name": "r²SCAN, with Löwdin's projections of the states", "program": "our DFT code", "known_error": "In our tests on 61 crystals, our DFT code and VASP agreed within 0.05 eV on a centre and 1 point on a share nine times in ten, but another choice of orbitals often changes a share by 10 to 60% of itself, and typically moves a centre by 0.1 eV, or by 0.3 for an early metal's d and 0.7 for a metal's p."}, "notes": ["Our DFT code projects the states on free atoms' orbitals, made orthogonal by Löwdin's method, and our own script averages over energy, so counts and shares are approximate.", "A shell's centre is the mean energy of the middle 80% of its filled states, over all its element's atoms, and its marks are the means around their 10% and 90% points. Its count includes its share of the bonds, so a formally empty shell has one too.", "Energies are from the Fermi level, and states are counted down to −12 eV, or −17 for Sc 3d and Al 3p. A shell may have gaps between its marks, so its centre is a mean and needn't be a level. Weight in a distant band can pull a mark far out, and the centre too.", "Densities of states are of both spins, and are converged to about 5%, except beside narrow peaks and in dips. Those at the Fermi level are averaged over about 0.1 eV, so beside a steep edge they take in its tail.", "The rest of the states lies in shells that aren't named, such as most elements' outer s, or in no orbital, as between the atoms. Most metals' empty p shells aren't projected on, so their neighbours' counts and shares take in part of that weight.", "The d shell of Sc is wide enough to take in part of the neighbours' states, so its weight in the filled states and at the Fermi level can be too high.", "These states are calculated without spin–orbit coupling, which would split Ir 5d."], "structure": {"cell": {"a": 6.274}, "sites": [["Sc", "4a", 0, 0, 0], ["Ir", "4c", 0.25, 0.25, 0.25], ["Pd", "4d", 0.75, 0.75, 0.75], ["Al", "4b", 0.5, 0.5, 0.5]], "relaxed_in": "r²SCAN", "starting_structure": "a calculated one from the Alexandria database"}, "values": {"filled_shells": {"Sc 3d": {"electrons_per_atom": 1.8, "centre_eV": -3.1, "lower_mark_eV": -5.8, "upper_mark_eV": -0.6}, "Ir 5d": {"electrons_per_atom": 8.2, "centre_eV": -3.0, "lower_mark_eV": -4.9, "upper_mark_eV": -1.6}, "Pd 4d": {"electrons_per_atom": 9.3, "centre_eV": -3.91, "lower_mark_eV": -5.3, "upper_mark_eV": -2.2}, "Al 3p": {"electrons_per_atom": 2.3, "centre_eV": -3.8, "lower_mark_eV": -6.1, "upper_mark_eV": -0.8}}, "states_at_the_fermi_level_per_eV_per_atom": 0.46, "mean_states_per_eV_per_atom_in_ranges_from_the_fermi_level": {"−1.5 to 0 eV": 0.37, "−0.3 to 0 eV": 0.53, "0 to 0.3 eV": 0.43, "0 to 1.5 eV": 0.48}, "shares_at_the_fermi_level_percent": {"Ir 5d": 24, "Sc 3d": 24, "Al 3p": 19, "Pd 4d": 17, "the rest": 16}, "states_at_the_fermi_level_per_eV_per_atom_of_its_element": {"Sc 3d": 0.44, "Ir 5d": 0.45, "Pd 4d": 0.32, "Al 3p": 0.35}}, "ground_state": {"method": "r²SCAN", "program": "our DFT code", "energy_above_hull_meV_per_atom": 27, "magnetic_order": "none"}, "notes_on_the_results": {"notes": ["Within 1.5 eV of the Fermi level the density of states, per eV and atom and averaged over about 0.1 eV, is highest (0.56) at −0.15 eV. Within 1.5 eV of the Fermi level it is lowest (0.19) at −0.80 eV."]}, "run_times": {"this_property": ["Our DFT code, r²SCAN single point with density of states (4 atoms, 10×10×10 k-mesh, 18×18×18 k-mesh for the density of states): 16 s on 4 vCPUs (AMD EPYC)."]}}